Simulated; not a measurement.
{"formula": "Cs2NaInP2", "space_group": "Ibam", "property": "relaxed structure and formation energy", "method": {"name": "r²SCAN+rVV10", "program": "dft"}, "notes": ["A learned potential took the relaxation's first steps, and DFT finished it. No distortion of lower symmetry was looked for, except any that an order of spins or orbitals brings, so the crystal may be unstable against one.", "The hull is built from a list of measured and predicted phases of these elements, in the same method. Most of those were relaxed by a learned potential and then loosely by DFT, which in a few left the potential's cell as it was.", "The formation energy is relative to bcc Cs, bcc Na, fcc In and black P (measured enthalpies usually start from red P or else from white P, which lies higher).", "Our list of phases has no other structure of this formula, so none was compared.", "The gap in r²SCAN+rVV10 is typically 20 to 30% too narrow, by our tests."], "values": {"formation_energy_eV_per_atom": -0.618, "energy_above_hull_meV_per_atom": 0, "cohesive_energy_eV_per_atom": 2.69, "band_gap_eV": 1.63, "gap_is_direct": false, "least_direct_gap_eV": 1.73, "density_g_per_cm3": 4.21, "volume_Å3_per_atom": 30.64, "magnetic_order": "none", "dimensions_of_bonding": 3, "is_polar": false, "nearest_neighbours_Å": {"In–P": 2.64, "Na–P": 2.94, "Cs–P": 3.59}, "neighbours": {"Cs": "5 P at 3.59 to 3.79 Å, 2 Na at 3.66 Å and 2 In at 3.79 Å [1 more P at 4.31 Å]", "Na": "4 P at 2.94 Å, 2 Na at 3.35 Å and 2 In at 3.40 Å [NaP₄ tetrahedron, angles 97 to 122°]", "In": "4 P at 2.64 Å, 2 In at 3.35 Å and 2 Na at 3.40 Å [InP₄ tetrahedron, angles 101 to 114°]", "P": "2 In at 2.64 Å (79° apart), 2 Na at 2.94 Å and 5 Cs at 3.59 to 3.79 Å"}, "lowest_mixture_of_other_formulas": [{"formula": "Cs3InP2", "space_group": "P-1", "share_of_atoms": 0.667, "formation_energy_eV_per_atom": -0.544, "structure_is_from": "the Materials Project"}, {"formula": "Na3InP2", "space_group": "P2_1/c", "share_of_atoms": 0.333, "formation_energy_eV_per_atom": -0.532, "structure_is_from": "the Materials Project"}], "energy_above_that_mixture_meV_per_atom": -78}, "structure": {"cell": {"a": 6.792, "b": 16.158, "c": 6.7}, "sites": [["Cs", "8j", 0.2297, 0.1769, 0], ["Na", "4a", 0, 0, 0.25], ["In", "4b", 0.5, 0, 0.25], ["P", "8j", 0.2139, 0.4114, 0]], "relaxed_in": "r²SCAN+rVV10", "before_relaxation": {"source": "a calculated one, made by putting other elements into a structure from the Materials Project or the Crystallography Open Database and relaxing it with the learned potential PET-OMat", "space_group": "Ibam", "cell": {"a": 6.92, "b": 16.607, "c": 6.792}, "sites": [["Cs", "8j", 0.2354, 0.1731, 0], ["Na", "4a", 0, 0, 0.25], ["In", "4b", 0.5, 0, 0.25], ["P", "8j", 0.2121, 0.4125, 0]]}}, "notes_on_the_results": {"notes": ["Through its 4 P, Na shares edges with 2 Na and 2 In, and corners with 4 In. Through its 4 P, In shares edges with 2 Na and 2 In, and corners with 4 Na. That count leaves out Cs.", "The relaxed crystal is itself among the listed phases, one from OQMD.", "No moments survive from a start with parallel spins.", "The band gap is indirect, from the zone-boundary point k = (0, 1, 0) to Γ. The least direct gap lies at Γ. Here k is in the reciprocal axes of the conventional cell."], "on_the_method": {"known_error": "On compounds with a large volume per atom in our tests, it missed measured formation enthalpies by 0.06 eV per atom and volumes by 1.7% on average. Its competing phases and elements may have used any of our builds. Put on one zero, their energies agreed within 0.13 meV per atom in nine of ten, but about one magnetic run in fifty ended in another state."}}, "run_times": {"relaxation_and_ground_state": ["r²SCAN+rVV10 single point, 2 runs (12 atoms): 25 s (32 k-points, spin-polarised) and 25 s (120 k-points) on 4 vCPUs (Intel Xeon).", "r²SCAN+rVV10 relaxation (12 atoms, 32 k-points, 5 steps): 9 s on 16 vCPUs (AMD EPYC).", "r²SCAN+rVV10 single point with band energies (12 atoms, 32 k-points, bands at 60 k-points): 7 s on 16 vCPUs (AMD EPYC).", "r²SCAN+rVV10 single point with band energies, 2 runs (12 atoms, 32 k-points): 16 s (bands at 8 k-points) and 22 s (bands at 26 k-points) on 4 vCPUs (Intel Xeon).", "Together these used 10 vCPU-minutes."]}}